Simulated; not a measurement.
{"formula": "CsNiFeF6", "space_group": "Imma", "property": "band gap", "method": {"name": "HSE06, without phonons or spin–orbit coupling", "program": "dft", "known_error": "In our tests on 44 magnetic insulators of 3d metals, HSE06 missed the measured gap, mostly an edge of absorption, by 0.7 eV on average, and was usually too wide."}, "notes": ["The least direct gap is taken within one spin.", "Excitations within a partly filled d shell can absorb light far below this gap.", "Coordinates of k are in the reciprocal axes of the conventional cell.", "The remaining notes are on the crystal's structure and ground state.", "r²SCAN+U can choose the wrong magnetic order, or give one to a crystal that really has none."], "caution": "The crystal's structure or ground state is in some doubt; see the notes after the results.", "values": {"band_gap_eV": 3.41, "gap_type": "between opposite spins", "valence_top_at": "Γ", "conduction_bottom_at": "zone-boundary point k = (0, 0, 1)", "least_direct_gap_eV": 3.52, "least_direct_gap_at": "zone-boundary point k = (0, 0, 1)", "sizes_of_the_largest_moments_within_atomic_spheres_μB": {"Fe": 4.11, "Ni": 1.75, "F": 0.14}}, "structure": {"cell": {"a": 7.283, "b": 7.394, "c": 10.372}, "sites": [["Cs", "4e", 0, 0.25, 0.6159], ["Ni", "4c", 0.25, 0.25, 0.25], ["Fe", "4a", 0, 0, 0], ["F", "4e", 0, 0.25, 0.3226], ["F", "4e", 0, 0.25, 0.9332], ["F", "16j", 0.1892, 0.0539, 0.1226]], "relaxed_in": "r²SCAN+U (U = 2.4 eV on Ni and 2.5 eV on Fe)", "starting_structure": "a calculated one from the Materials Project"}, "ground_state": {"method": "r²SCAN+U", "program": "dft", "energy_above_hull_meV_per_atom": 0, "band_gap_eV": 2.4, "magnetic_order": "ferrimagnetic"}, "notes_on_the_results": {"notes": ["The valence top is in the majority spin, and the conduction bottom in the other.", "The remaining notes are on the crystal's structure and ground state.", "A non-collinear magnetic order, of which none was calculated, is likely to be lower."]}, "run_times": {"this_property": ["HSE06 single point with band energies (18 atoms, 3×3×3 k-mesh, bands at 5 k-points, spin-polarised): 35 s on 16 vCPUs (AMD EPYC)."]}}